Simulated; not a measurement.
{"formula": "Ag9Zn2Al", "space_group": "P4/mmm", "property": "plasma frequency and Fermi velocity", "method": {"name": "r²SCAN", "program": "The DFT code and BoltzTraP2 26.3.1", "known_error": "In our tests on 28 metals, its plasma frequencies missed the measured ones by 13% in the median and were mostly too high, most of all in the magnets Fe and FeSn, at 1.7 and 2.6 times the measured."}, "notes": ["BoltzTraP2 interpolated the bands from 12342 irreducible k-points. The sums over the Fermi surface are at 300 K, without spin–orbit coupling. The plasma frequency is Drude's, unscreened. All electrons are taken to have one mean free path λ, which isn't calculated. Correlations that make electrons heavier are left out."], "values": {"plasma_frequency_eV": 7.79, "rms_fermi_velocity_1e5_m_per_s": 11.8, "resistivity_times_mean_free_path_1e-16_ohm_m2": 9.86, "lowest_plasma_frequency_eV": 7.56, "highest_plasma_frequency_eV": 7.91, "resistivity_times_mean_free_path_along_best_axis_1e-16_ohm_m2": 9.46, "resistivity_times_mean_free_path_along_worst_axis_1e-16_ohm_m2": 10.8}, "structure": {"cell": {"a": 4.044, "c": 12.135}, "sites": [["Ag", "1a", 0, 0, 0], ["Ag", "2e", 0, 0.5, 0.5], ["Ag", "2g", 0, 0, 0.3341], ["Ag", "4i", 0, 0.5, 0.1671], ["Zn", "2h", 0.5, 0.5, 0.3338], ["Al", "1c", 0.5, 0.5, 0]], "relaxed_in": "r²SCAN", "starting_structure": "a calculated one from the Alexandria database"}, "ground_state": {"method": "r²SCAN", "program": "dft", "energy_above_hull_meV_per_atom": 30, "magnetic_order": "none"}, "notes_on_the_results": {"notes": ["The plasma frequency is 7.91 eV in the ab plane and 7.56 along c, with a root mean square of 7.79. On their own k-mesh, these sums have 0.28 states per eV and atom at the Fermi level.", "The resistivity times λ is 9.46 × 10⁻¹⁶ Ω m² in the ab plane and 10.8 along c, with a harmonic mean of 9.86."]}, "run_times": {"this_property": ["r²SCAN single point with band energies (12 atoms, 256 k-points, bands at 50 k-points): 35 s on 4 vCPUs (Intel Xeon).", "r²SCAN single point with band energies, 35 runs (12 atoms, 256 k-points): from 11 s (bands at 115 k-points) to 48 s (bands at 726 k-points) on 16 vCPUs, summing to 14 min.", "BoltzTraP2, band interpolation and Boltzmann transport, 5 runs (12 atoms, 7 bands): from 13 s (50 irreducible k-points) to 28 s (1,683 irreducible k-points) on 4 vCPUs (Intel Xeon), summing to 89 s.", "BoltzTraP2, band interpolation and Boltzmann transport, 2 runs (12 atoms, 7 bands): 1.9 min (4,416 irreducible k-points) and 13 min (12,342 irreducible k-points) on 32 vCPUs.", "Together these used 12 vCPU-hours."]}}